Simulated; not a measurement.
{"film": "amorphous In–Ga–Zn oxide (In:Ga:Zn = 1:3:6)", "defect": "an oxygen vacancy", "method": "Plane-wave PAW DFT in VASP 6.6.1, with the potentials In_d, Ga_d_GW, Zn, O and H, at 450 eV, in a periodic amorphous cell of about 72 metal atoms, made self-consistent at the one k-point (¼, ¼, ¼). Each run begins with a rough one in PBEsol, which in a charged cell gives a BRMIX warning, as it starts from neutral atoms. Every run is a single point at a structure that r²SCAN relaxed in our DFT code, in a cell that a learned potential had quenched. A defect's structure is a minimum from a search about one site. It needn't be the lowest there, nor its charge the stable one. The cell has one defect for about 100 O, and a uniform background cancels any charge. Its O are matched to the perfect film's by the least movement, which also names any vacant site, and a distance from the defect is from the nearest of that site and its H. r²SCAN and LAK are meta-GGAs, and HSE06 is a screened hybrid. A quadrupole coupling, as NMR sees it, is C_Q = eQV_zz/h, where V_zz is the largest principal value in size of the electric field gradient at the nucleus, with the atoms at rest and no spin. η is that tensor's asymmetry, from 0 to 1, and near 1 the sign of C_Q means little. Q is 2.85783 for ²H, −25.58 for ¹⁷O, 772 for ¹¹⁵In, 107 for ⁷¹Ga and 122 for ⁶⁷Zn, in mb (Pyykkö, Mol. Phys. 116, 1328, 2018), the last good to 8%. The cores are frozen, so their polarisation is left out. The atoms described are any H, any hydroxyl's O, the nearest metal to any H on metal and, where electrons are trapped, the nearby metal or pair of metals whose spheres gain most s electrons in r²SCAN. Beside an H, those must also match the metals that hold the electrons in our DFT code. If that leaves no O or no metal, the most changed one is added, which is that within 4 Å whose 1s level the defect moves most, up or down. In, Ga and Zn count as bonded to O within 2.65, 2.35 and 2.5 Å, and to H within 2.45, 2.2 and 2.25, and H to O within 1.3.", "film's_making": "The film is modelled by 8 cubic, periodic and stoichiometric cells of 154 atoms, with no surface and no hydrogen of their own. A learned potential cooled each from a melt, at 10 K/ps from 1,900 to 700 K, at no pressure. r²SCAN relaxed the cells to zero pressure, though a cube keeps a shear stress of about 1 GPa, and aged them: it put a vacancy (neutral, and +2) or a proton at each O, or a hydride beside each metal atom, relaxed, undid that and relaxed again, and kept any form that was over 0.04 eV lower with no O–O or metal–metal bond. A wider search can still find lower ones. A sputtered or ALD film isn't made so, and its structure may differ.", "known_errors": "Against PySCF's r²SCAN with all electrons in 11 small molecules, the gradients at In, Ga and Zn were on average 10 to 12% too small with the usual potentials, and 2 to 4% with semicore ones, which free the next s and p shells. With either they were about 4% too small at O, and 3% too large at H. In four cells of amorphous InGaZnO₄, semicore potentials raised In's by 10%, Ga's by 9% and Zn's by 4%. No value here is corrected for that. In five defects' cells with the usual potentials, a cutoff of 600 eV or four k-points moved an element's in r²SCAN by under 1% on average. No larger cell was tried, and no second code has repeated a film.", "lab_check": "Against seven measured couplings of Zn, Ga and O in crystalline oxides and hydroxides, r²SCAN's median miss was 20%, which misses our bar of 15%, LAK's 20% and HSE06's 18%. r²SCAN's were 20 to 26% too small at three Ga, 43% at the one Zn, and up to 17% too large at three O. With semicore potentials, which we tried afterwards, its median miss was 18%. We found none at In or H, or in a film.", "series": "Quadrupole couplings: oxygen vacancies in amorphous In–Ga–Zn oxide (In:Ga:Zn = 1:3:6)", "cell": {"name": "cell 2, site 146", "atoms_with_no_defect": "In7 Ga21 Zn42 O84", "side_Å": 12.38, "film's_density_g/cm³": 5.44}, "charge": "0", "metals_about_the_vacant_site_in_the_perfect_film": "GaZn2", "atoms_within_4_Å_of_the_defect_or_described_below,_by_their_numbers_in_this_cell,_xyz_in_Å": "the vacant site: 0.00 0.00 0.00; Zn 64: 0.37 -1.46 -0.40; Ga 8: 0.68 0.84 -1.18; Zn 48: -0.38 -0.40 2.13; Zn 57: -0.92 2.26 0.85; O 136: 0.16 -2.12 1.66; O 144: 1.09 2.17 1.41; O 110: -2.14 -0.75 -1.70; O 116: 0.09 2.66 -1.12; O 101: -1.57 1.03 2.25; O 99: 2.56 1.07 -1.20; O 113: 2.44 -1.88 0.17; O 141: 0.37 0.71 -3.07; O 71: -0.34 -2.99 -1.33; Ga 26: -3.16 0.45 -0.82; O 103: -2.48 2.12 -0.50; O 90: -2.41 -2.59 0.87; In 1: 3.66 -0.03 0.18; O 93: 0.76 0.34 3.58; Ga 24: 2.02 1.48 2.79; Ga 11: 1.96 -2.71 1.76; Zn 39: -1.57 -0.07 -3.46; In 0: -2.47 -2.82 -1.20; O 98: 3.29 0.30 2.18", "nuclei": [{"nucleus": "¹⁷O of atom 136", "is": "the most changed O within 4 Å", "neighbours_(and_how_many_O_each_metal_has)": "Zn at 1.86 Å (3 O), Ga at 1.89 Å (4 O), Zn at 1.95 Å (3 O), Zn at 2.17 Å (3 O)", "from_the_defect_Å": 2.7, "in_the_perfect_film": "Ga at 1.87 Å (4 O), Zn at 1.92 Å (3 O), Zn at 1.95 Å (4 O), Zn at 2.14 Å (4 O)", "moved_from_there_Å": 0.12, "in_the_perfect_film_in_r²SCAN": {"C_Q_MHz": 2.27, "η": 0.03}, "C_Q_MHz": {"r²SCAN": 2.68, "LAK": 2.5, "HSE06": 2.8}, "η": {"r²SCAN": 0.88, "LAK": 0.88, "HSE06": 0.84}}, {"nucleus": "⁷¹Ga of atom 8", "is": "a metal with a share of the trapped electrons", "neighbours": "O at 1.90, 1.92 and 1.92 Å; nearest metal Zn at 2.45 Å", "from_the_defect_Å": 1.6, "in_the_perfect_film": "O at 1.79, 1.84, 1.84 and 1.88 Å; nearest metal Zn at 2.94 Å", "moved_from_there_Å": 0.29, "s_electrons_gained_in_r²SCAN": 0.1, "in_the_perfect_film_in_r²SCAN": {"C_Q_MHz": -13.3, "η": 0.94}, "C_Q_MHz": {"r²SCAN": -22.8, "LAK": -24.2, "HSE06": -24.0}, "η": {"r²SCAN": 0.25, "LAK": 0.23, "HSE06": 0.23}}, {"nucleus": "⁶⁷Zn of atom 64", "is": "a metal with a share of the trapped electrons", "neighbours": "O at 1.92, 2.17 and 2.19 Å; nearest metal Ga at 2.45 Å", "from_the_defect_Å": 1.56, "in_the_perfect_film": "O at 1.87, 1.90, 2.10 and 2.14 Å; nearest metal Ga at 2.82 Å", "moved_from_there_Å": 0.37, "s_electrons_gained_in_r²SCAN": 0.06, "in_the_perfect_film_in_r²SCAN": {"C_Q_MHz": -31.0, "η": 0.81}, "C_Q_MHz": {"r²SCAN": -27.5, "LAK": -28.6, "HSE06": -29.0}, "η": {"r²SCAN": 0.84, "LAK": 0.83, "HSE06": 0.81}}], "other_atoms_within_4_Å": {"columns": "the atom (and its neighbours), its distance from the defect in Å, C_Q in MHz in the perfect film in r²SCAN, the same here in r²SCAN, LAK and HSE06, and η here in r²SCAN", "rows": ["Zn 48 (3 O, was 4 O) 2.20 29.4 47.9 48.4 48.8 0.71", "Zn 57 (5 O) 2.58 18.4 18.0 18.4 17.9 0.53", "O 144 (GaZn2) 2.81 3.76 4.23 3.95 4.43 0.51", "O 110 (InGaZn) 2.83 5.24 4.50 4.32 4.64 0.51", "O 116 (InGa2Zn) 2.89 3.38 3.67 3.56 3.77 0.79", "O 101 (Zn4) 2.93 1.63 2.34 2.25 2.40 0.59", "O 99 (InGa2) 3.02 4.99 4.77 4.40 5.01 0.43", "O 113 (InGaZn2) 3.09 -2.24 -2.57 -2.44 -2.71 0.36", "O 141 (GaZn3) 3.18 -2.08 -2.04 -1.99 -2.05 0.29", "O 71 (InZn2) 3.29 3.59 4.55 4.30 4.74 0.23", "Ga 26 (4 O) 3.29 30.2 26.1 26.2 27.2 0.30", "O 103 (Ga2Zn2) 3.30 -3.05 -2.92 -2.81 -3.05 0.92", "O 90 (InGaZn) 3.64 5.27 5.00 4.69 5.22 0.36", "In 1 (5 O) 3.66 178 154 151 162 0.99", "O 93 (GaZn3) 3.68 -1.41 1.78 1.70 1.84 0.94", "Ga 24 (4 O) 3.75 -9.8 -9.1 -9.2 -9.6 0.62", "Ga 11 (4 O) 3.77 -19.3 -19.5 -19.6 -20.6 0.89", "Zn 39 (5 O) 3.79 3.7 -5.4 -5.6 -5.5 0.51", "In 0 (5 O) 3.93 154 149 147 158 0.52", "O 98 (InGaZn) 3.95 5.47 5.31 4.99 5.49 0.45"]}, "run_times": ["r²SCAN ground state, with core levels and field gradients, in VASP, 2 runs (153 to 154 atoms): 350 to 357 s each on 16 vCPUs (AMD EPYC, Intel Xeon).", "LAK ground state, with core levels and field gradients, in VASP (153 atoms): 596 s on 16 vCPUs (Intel Xeon).", "HSE06 ground state, with core levels and field gradients, in VASP (153 atoms): 2,053 s on 16 vCPUs (AMD EPYC)."]}